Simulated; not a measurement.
{"material": "Tl(0001) on Mg-ended MgB₂(0001) (aluminium diboride structure)", "family": "metal films on borides", "design": {"metal": "Tl(0001)", "substrate": "MgB2(0001):Mg"}, "interface": "Tl(0001) on Mg-ended MgB₂(0001) (aluminium diboride structure)", "metal_structure": "hcp", "model": "A clean film on a clean face, at 0 K. It is strained to a common cell with at least six of its atoms to a layer, and never to a smaller one or a multiple of that, even where the two lattices match, so it usually meets the face at many different sites. The work of adhesion is the work to part them, or twice the metal's surface energy if that is less. The contact angle follows from it by the Young–Dupré equation.", "method": "r²SCAN+rVV10 with PAW at 450 eV, in the DFT code. The learned potential PET-MAD searched for the face's reconstruction and the film's placing, and DFT relaxed the lowest that it found, with the ceramic's lower half held and the film's outer layers rigid. There is no dipole correction. Each material's crystal and surface energy, and an insulator's band edges, were calculated once beforehand, and aren't among this design's timed runs.", "check_against_measurements": {"summary": "The work of adhesion was compared with published wetting, mostly read at second hand (Samsonov 1973, Passerone 2006 and 2007, and others). Nearly all is of liquid drops, whose works were divided by 0.78, the median ratio of the liquids' measured tensions to the calculated surface energies. On 18 pairs, changes were 1.21 J/m² off, against 1.36 for predicting none. All 18 were calculated to wet fully, though 13 were measured at over 90°, perhaps on oxidised faces. Each value is then twice the metal's surface energy, whatever the substrate. With one disputed pair, Cu on TiB₂, the method is no better than predicting no change. The height is unchecked. Those pairs are all on TiB₂, ZrB₂ and HfB₂, so the other borides are unchecked, as are films of Sb, Bi and compounds.", "properties": {"work of adhesion": {"bar": "missed, with an error in a change of 1.21 J/m² where at most 0.45 was allowed, and 55% of signs right where 80% were needed", "least_change_taken_as_resolved": "1.3 J/m²"}}}, "warnings": ["This face's ending names its highest atoms, or an ionic crystal's highest cation, which needn't make up its whole outer plane."], "work_of_adhesion_J_per_m2": 0.94, "work_to_part_J_per_m2": 1.23, "work_to_part_before_sides_relax_J_per_m2": 1.3, "work_to_part_by_PET_MAD_J_per_m2": 1.03, "given_back_as_sides_relax_J_per_m2": {"film": 0.06, "ceramic": 0.01}, "contact_angle_degrees": 0, "metal_surface_energy_J_per_m2": 0.47, "ceramic_surface_energy_mean_of_both_faces_J_per_m2": 2.31, "first_layer_above_highest_ceramic_atom_angstrom": 2.68, "first_layer_to_nearest_ceramic_atom": {"Tl–Mg": {"least_angstrom": 2.9, "mean_angstrom": 2.99, "film_atoms": 7, "film_atoms_near_the_least": 7, "near_means_within_angstrom": 0.35}, "Tl–B": {"least_angstrom": 4.34, "mean_angstrom": 4.42, "film_atoms": 7, "film_atoms_near_the_least": 6, "near_means_within_angstrom": 0.35}}, "in_the_top_angstrom_of_a_cell_of_the_bare_face": "1 Mg", "area_angstrom2": 73.3, "film_principal_strains": [-0.0031, -0.0031], "angle_as_laid_between_film_shortest_in_plane_bond_and_face_shortest_repeat_degrees": 19.1, "k_mesh": [3, 3, 1], "crystals": ["MgB₂ is indexed in P6/mmm, with a = 3.067 Å, c = 3.504 Å, as DFT relaxed it. It started from the Crystallography Open Database's entry 1000026, which PET-MAD relaxed first."], "structure_relaxed_by_PET_MAD": {"cell_angstrom": [[-4.601, -7.97, 0.0], [9.202, 0.0, 0.0], [0.0, 0.0, 30.713]], "elements": ["Mg", "Mg", "Mg", "Mg", "Mg", "Mg", "Mg", "Mg", "Mg", "B", "B", "B", "B", "B", "B", "B", "B", "B", "B", "B", "B", "B", "B", "B", "B", "B", "B", "Mg", "Mg", "Mg", "Mg", "Mg", "Mg", "Mg", "Mg", "Mg", "B", "B", "B", "B", "B", "B", "B", "B", "B", "B", "B", "B", "B", "B", "B", "B", "B", "B", "Mg", "Mg", "Mg", "Mg", "Mg", "Mg", "Mg", "Mg", "Mg", "B", "B", "B", "B", "B", "B", "B", "B", "B", "B", "B", "B", "B", "B", "B", "B", "B", "B", "Tl", "Tl", "Tl", "Tl", "Tl", "Tl", "Tl", "Tl", "Tl", "Tl", "Tl", "Tl", "Tl", "Tl", "Tl", "Tl", "Tl", "Tl", "Tl", "Tl", "Tl", "Tl", "Tl", "Tl", "Tl", "Tl", "Tl", "Tl"], "positions_angstrom": [[-0.029, 0.021, 14.078], [3.036, -0.026, 14.075], [6.129, -0.006, 14.125], [-1.512, -2.675, 14.102], [1.525, -2.661, 14.125], [4.63, -2.655, 14.104], [-3.05, -5.322, 14.04], [0.003, -5.351, 14.084], [3.079, -5.284, 14.092], [6.139, -1.773, 12.44], [-0.001, -1.776, 12.444], [3.066, -1.78, 12.444], [4.602, -4.425, 12.429], [-1.524, -4.432, 12.433], [1.534, -4.429, 12.445], [3.061, -7.085, 12.439], [-3.071, -7.093, 12.424], [0.003, -7.096, 12.437], [7.664, -0.889, 12.444], [1.527, -0.895, 12.436], [4.602, -0.891, 12.443], [6.14, -3.541, 12.43], [0.004, -3.546, 12.439], [3.067, -3.54, 12.44], [4.596, -6.198, 12.427], [-1.53, -6.21, 12.429], [1.535, -6.204, 12.443], [-0.004, -0.001, 10.692], [3.067, -0.003, 10.692], [6.134, -0.0, 10.693], [-1.533, -2.655, 10.693], [1.533, -2.657, 10.694], [4.6, -2.654, 10.692], [-3.067, -5.312, 10.69], [0.002, -5.314, 10.692], [3.064, -5.311, 10.692], [6.135, -1.771, 8.992], [0.0, -1.771, 8.992], [3.068, -1.771, 8.992], [4.601, -4.428, 8.992], [-1.534, -4.428, 8.992], [1.534, -4.428, 8.992], [3.068, -7.084, 8.992], [-3.068, -7.084, 8.992], [0.0, -7.084, 8.992], [7.669, -0.886, 8.992], [1.534, -0.886, 8.992], [4.601, -0.886, 8.992], [6.135, -3.542, 8.992], [-0.0, -3.542, 8.992], [3.067, -3.542, 8.992], [4.601, -6.199, 8.992], [-1.534, -6.199, 8.992], [1.534, -6.199, 8.992], [0.006, -0.001, 7.206], [3.073, -0.001, 7.206], [6.141, -0.001, 7.206], [-1.528, -2.658, 7.206], [1.54, -2.658, 7.206], [4.607, -2.658, 7.206], [-3.062, -5.314, 7.206], [0.006, -5.314, 7.206], [3.073, -5.314, 7.206], [6.137, -1.776, 5.5], [0.002, -1.776, 5.5], [3.069, -1.776, 5.5], [4.603, -4.432, 5.5], [-1.532, -4.432, 5.5], [1.536, -4.432, 5.5], [3.069, -7.089, 5.5], [-3.066, -7.089, 5.5], [0.002, -7.089, 5.5], [7.684, -0.882, 5.5], [1.548, -0.882, 5.5], [4.616, -0.882, 5.5], [6.15, -3.539, 5.5], [0.015, -3.539, 5.5], [3.082, -3.539, 5.5], [4.616, -6.196, 5.5], [-1.519, -6.196, 5.5], [1.548, -6.196, 5.5], [1.888, -9.804, 16.75], [5.448, -8.72, 16.781], [7.844, -11.011, 16.75], [5.828, -5.24, 16.935], [4.555, -11.969, 16.734], [11.898, -6.538, 16.771], [8.657, -7.354, 16.766], [10.515, -7.868, 19.575], [4.588, -6.754, 19.65], [7.254, -8.992, 19.574], [0.639, -11.259, 19.62], [3.932, -10.134, 19.544], [6.568, -12.427, 19.538], [7.9, -5.573, 19.618], [1.949, -9.761, 22.454], [5.236, -8.622, 22.454], [7.865, -10.899, 22.454], [5.893, -5.207, 22.454], [4.579, -12.038, 22.454], [11.809, -6.345, 22.454], [8.522, -7.484, 22.454], [10.494, -7.863, 25.213], [4.579, -6.725, 25.213], [7.208, -9.002, 25.213], [0.635, -11.279, 25.213], [3.921, -10.14, 25.213], [6.551, -12.417, 25.213], [7.865, -5.586, 25.213]]}, "structure_relaxed_by_DFT": {"cell_angstrom": [[-4.601, -7.97, 0.0], [9.202, 0.0, 0.0], [0.0, 0.0, 30.713]], "elements": ["Mg", "Mg", "Mg", "Mg", "Mg", "Mg", "Mg", "Mg", "Mg", "B", "B", "B", "B", "B", "B", "B", "B", "B", "B", "B", "B", "B", "B", "B", "B", "B", "B", "Mg", "Mg", "Mg", "Mg", "Mg", "Mg", "Mg", "Mg", "Mg", "B", "B", "B", "B", "B", "B", "B", "B", "B", "B", "B", "B", "B", "B", "B", "B", "B", "B", "Mg", "Mg", "Mg", "Mg", "Mg", "Mg", "Mg", "Mg", "Mg", "B", "B", "B", "B", "B", "B", "B", "B", "B", "B", "B", "B", "B", "B", "B", "B", "B", "B", "Tl", "Tl", "Tl", "Tl", "Tl", "Tl", "Tl", "Tl", "Tl", "Tl", "Tl", "Tl", "Tl", "Tl", "Tl", "Tl", "Tl", "Tl", "Tl", "Tl", "Tl", "Tl", "Tl", "Tl", "Tl", "Tl", "Tl", "Tl"], "positions_angstrom": [[-0.025, 0.015, 14.116], [3.041, -0.011, 14.117], [6.128, 0.002, 14.158], [-1.526, -2.665, 14.136], [1.523, -2.654, 14.155], [4.616, -2.649, 14.136], [-3.063, -5.314, 14.073], [0.001, -5.335, 14.132], [3.074, -5.291, 14.128], [6.133, -1.768, 12.486], [-0.005, -1.773, 12.488], [3.063, -1.771, 12.489], [4.597, -4.422, 12.48], [-1.532, -4.428, 12.481], [1.531, -4.426, 12.493], [3.061, -7.083, 12.483], [-3.074, -7.086, 12.476], [-0.0, -7.087, 12.484], [7.663, -0.885, 12.486], [1.528, -0.888, 12.484], [4.599, -0.885, 12.492], [6.134, -3.538, 12.48], [-0.001, -3.542, 12.487], [3.064, -3.539, 12.488], [4.595, -6.197, 12.479], [-1.534, -6.201, 12.48], [1.531, -6.199, 12.487], [-0.003, -0.002, 10.731], [3.066, -0.002, 10.732], [6.133, -0.001, 10.734], [-1.534, -2.656, 10.733], [1.532, -2.658, 10.734], [4.6, -2.655, 10.733], [-3.068, -5.313, 10.728], [0.0, -5.313, 10.733], [3.064, -5.312, 10.732], [6.135, -1.771, 8.992], [0.0, -1.771, 8.992], [3.068, -1.771, 8.992], [4.601, -4.428, 8.992], [-1.534, -4.428, 8.992], [1.534, -4.428, 8.992], [3.068, -7.084, 8.992], [-3.068, -7.084, 8.992], [0.0, -7.084, 8.992], [7.669, -0.886, 8.992], [1.534, -0.886, 8.992], [4.601, -0.886, 8.992], [6.135, -3.542, 8.992], [0.0, -3.542, 8.992], [3.067, -3.542, 8.992], [4.601, -6.199, 8.992], [-1.534, -6.199, 8.992], [1.534, -6.199, 8.992], [0.006, -0.001, 7.206], [3.073, -0.001, 7.206], [6.141, -0.001, 7.206], [-1.528, -2.658, 7.206], [1.54, -2.658, 7.206], [4.607, -2.658, 7.206], [-3.062, -5.314, 7.206], [0.006, -5.314, 7.206], [3.073, -5.314, 7.206], [6.137, -1.776, 5.5], [0.002, -1.776, 5.5], [3.069, -1.776, 5.5], [4.603, -4.432, 5.5], [-1.532, -4.432, 5.5], [1.536, -4.432, 5.5], [3.069, -7.089, 5.5], [-3.066, -7.089, 5.5], [0.002, -7.089, 5.5], [7.684, -0.882, 5.5], [1.548, -0.882, 5.5], [4.616, -0.882, 5.5], [6.15, -3.539, 5.5], [0.015, -3.539, 5.5], [3.082, -3.539, 5.5], [4.616, -6.196, 5.5], [-1.519, -6.196, 5.5], [1.548, -6.196, 5.5], [1.867, -9.798, 16.816], [5.496, -8.683, 16.837], [7.845, -11.066, 16.813], [5.881, -5.241, 16.958], [4.547, -11.923, 16.815], [11.918, -6.54, 16.831], [8.679, -7.348, 16.829], [10.51, -7.877, 19.547], [4.593, -6.773, 19.573], [7.284, -9.012, 19.519], [0.624, -11.269, 19.565], [3.922, -10.109, 19.512], [6.54, -12.459, 19.497], [7.894, -5.563, 19.558], [1.95, -9.759, 22.281], [5.236, -8.621, 22.281], [7.866, -10.898, 22.281], [5.894, -5.205, 22.281], [4.579, -12.036, 22.281], [11.81, -6.344, 22.281], [8.523, -7.482, 22.281], [10.495, -7.862, 25.04], [4.579, -6.723, 25.04], [7.208, -9.0, 25.04], [0.635, -11.277, 25.04], [3.922, -10.139, 25.04], [6.551, -12.416, 25.04], [7.866, -5.585, 25.04]]}, "work_of_adhesion_is_capped": "The calculated work to part is larger than the metal's own work of cohesion, so the work of adhesion is the latter. The work to part is the interface's, and a margin of under about 0.1 J/m² doesn't settle which would break first.", "run_times": ["search of a film's placings with PET-MAD (109 atoms): 35 s on 16 vCPUs (AMD EPYC).", "r²SCAN+rVV10 relaxation of a slab, 5 runs (28 to 109 atoms): 32 to 277 s each on 16 vCPUs (AMD EPYC, Intel Xeon)."]}